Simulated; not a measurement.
{"series": "Core levels after adsorption of AlCl3 on fluorinated crystalline oxides", "what_changes": "the oxide", "about": "These values are gathered from the members' own records, and the series may have further members that aren't given here. A pair of members is compared in the methods that have both. The methods disagree on it if two put it in opposite orders, each by more than any stated margin, and it's otherwise too close to tell if one is within that margin. Signs are counted likewise. A percentage is null where the mean size is within the margin. Agreement between methods doesn't show that they're right.", "quantities": [{"quantity": "Al 2p3/2 binding energy from the clean face's vacuum level, in eV", "methods_and_checks": ["Plane-wave PAW DFT in VASP 6.6.1, as the difference of total energies with and without a core hole, corrected on a surface for the hole's periodic images. Each functional takes the same structure, which r²SCAN+rVV10 in our DFT code relaxed, mostly from a learned potential's proposal. Each element's binding energies are tied to one measured line, so the functionals' agreement on their size shows little, and it's their changes between members that test them. The runs have a frozen core, and on our test molecules r²SCAN's 2p shifts of Al, Si, P and S were on average 6 to 7% larger than all-electron PySCF's, by up to 0.6 eV, and some metals' were off by as large a share or more. A small shift whose initial- and final-state parts nearly cancel can be off by a larger one. A member with unlike atoms of an element gives the sort that its note names. Unless the quantity names an element, that atom can be of another element from one member to the next, as the one that binds comes first. Outside metals each face has its own zero, its vacuum level, so a change of binding energy between faces includes that of their potentials, and spectra wouldn't show it as it stands. Members can differ in their site and coverage, and their own records have the known errors."], "members": [{"member": "fluorinated MgO(111), with 13.1 bridging F per nm²", "note": "2p3/2 of Al in AlCl3, bonded to 3 Cl, and to F of the surface; its sort is unchecked against measurements", "r²SCAN": 80.81, "HSE06": 80.78, "PBEsol": 80.52}, {"member": "α-cristobalite SiO₂(101) with 4.9 F per nm²", "note": "2p3/2 of Al in AlCl3, bonded to 3 Cl, and to F of the surface; its sort is unchecked against measurements", "r²SCAN": 81.56, "HSE06": 81.54, "PBEsol": 81.26}, {"member": "fluorinated monoclinic HfO₂(-111), with 18.3 F per nm²", "note": "2p3/2 of Al in AlCl3, bonded to 3 Cl, and to F of the surface; its sort is unchecked against measurements", "r²SCAN": 82.16, "HSE06": 82.21, "PBEsol": 81.81}], "agreement": {"margin": 0.1, "all methods": {"on_each_member's_sign": {"agree": 3, "disagree": 0}, "on_each_pair's_order": {"agree": 3, "disagree": 0}}, "HSE06 against r²SCAN": {"on_each_member's_sign": {"agree": 3, "disagree": 0}, "on_each_pair's_order": {"agree": 3, "disagree": 0}, "mean_difference": 0.0, "mean_absolute_difference_as_percent_of_the_mean_size": 0.0, "mean_absolute_difference_in_changes_between_members_as_percent_of_their_mean_size": 5.9}, "PBEsol against r²SCAN": {"on_each_member's_sign": {"agree": 3, "disagree": 0}, "on_each_pair's_order": {"agree": 3, "disagree": 0}, "mean_difference": -0.313, "mean_absolute_difference_as_percent_of_the_mean_size": 0.4, "mean_absolute_difference_in_changes_between_members_as_percent_of_their_mean_size": 4.4}}}, {"quantity": "shift from free AlCl3's Al bonded to 3 Cl, in eV", "methods_and_checks": ["Plane-wave PAW DFT in VASP 6.6.1, as the difference of total energies with and without a core hole, corrected on a surface for the hole's periodic images. Each functional takes the same structure, which r²SCAN+rVV10 in our DFT code relaxed, mostly from a learned potential's proposal. Each element's binding energies are tied to one measured line, so the functionals' agreement on their size shows little, and it's their changes between members that test them. The runs have a frozen core, and on our test molecules r²SCAN's 2p shifts of Al, Si, P and S were on average 6 to 7% larger than all-electron PySCF's, by up to 0.6 eV, and some metals' were off by as large a share or more. A small shift whose initial- and final-state parts nearly cancel can be off by a larger one. A member with unlike atoms of an element gives the sort that its note names. Unless the quantity names an element, that atom can be of another element from one member to the next, as the one that binds comes first. Outside metals each face has its own zero, its vacuum level, so a change of binding energy between faces includes that of their potentials, and spectra wouldn't show it as it stands. Members can differ in their site and coverage, and their own records have the known errors."], "members": [{"member": "fluorinated MgO(111), with 13.1 bridging F per nm²", "note": "2p3/2 of Al in AlCl3, bonded to 3 Cl, and to F of the surface; counted from free AlCl3's Al bonded to 3 Cl; its sort is unchecked against measurements", "r²SCAN": -1.83, "HSE06": -1.86, "PBEsol": -1.89}, {"member": "α-cristobalite SiO₂(101) with 4.9 F per nm²", "note": "2p3/2 of Al in AlCl3, bonded to 3 Cl, and to F of the surface; counted from free AlCl3's Al bonded to 3 Cl; its sort is unchecked against measurements", "r²SCAN": -1.08, "HSE06": -1.1, "PBEsol": -1.15}, {"member": "fluorinated monoclinic HfO₂(-111), with 18.3 F per nm²", "note": "2p3/2 of Al in AlCl3, bonded to 3 Cl, and to F of the surface; counted from free AlCl3's Al bonded to 3 Cl; its sort is unchecked against measurements", "r²SCAN": -0.48, "HSE06": -0.43, "PBEsol": -0.6}], "agreement": {"margin": 0.1, "all methods": {"on_each_member's_sign": {"agree": 3, "disagree": 0}, "on_each_pair's_order": {"agree": 3, "disagree": 0}}, "HSE06 against r²SCAN": {"on_each_member's_sign": {"agree": 3, "disagree": 0}, "on_each_pair's_order": {"agree": 3, "disagree": 0}, "mean_difference": 0.0, "mean_absolute_difference_as_percent_of_the_mean_size": 2.9, "mean_absolute_difference_in_changes_between_members_as_percent_of_their_mean_size": 5.9}, "PBEsol against r²SCAN": {"on_each_member's_sign": {"agree": 3, "disagree": 0}, "on_each_pair's_order": {"agree": 3, "disagree": 0}, "mean_difference": -0.0833, "mean_absolute_difference_as_percent_of_the_mean_size": 7.4, "mean_absolute_difference_in_changes_between_members_as_percent_of_their_mean_size": 4.4}}}, {"quantity": "Cl 2p3/2 binding energy from the clean face's vacuum level, in eV", "methods_and_checks": ["Plane-wave PAW DFT in VASP 6.6.1, as the difference of total energies with and without a core hole, corrected on a surface for the hole's periodic images. Each functional takes the same structure, which r²SCAN+rVV10 in our DFT code relaxed, mostly from a learned potential's proposal. Each element's binding energies are tied to one measured line, so the functionals' agreement on their size shows little, and it's their changes between members that test them. The runs have a frozen core, and on our test molecules r²SCAN's 2p shifts of Al, Si, P and S were on average 6 to 7% larger than all-electron PySCF's, by up to 0.6 eV, and some metals' were off by as large a share or more. A small shift whose initial- and final-state parts nearly cancel can be off by a larger one. A member with unlike atoms of an element gives the sort that its note names. Unless the quantity names an element, that atom can be of another element from one member to the next, as the one that binds comes first. Outside metals each face has its own zero, its vacuum level, so a change of binding energy between faces includes that of their potentials, and spectra wouldn't show it as it stands. Members can differ in their site and coverage, and their own records have the known errors."], "members": [{"member": "fluorinated MgO(111), with 13.1 bridging F per nm²", "note": "2p3/2 of Cl in AlCl3, bonded to Al; its sort is unchecked against measurements", "r²SCAN": 204.4, "HSE06": 204.39, "PBEsol": 204.4}, {"member": "α-cristobalite SiO₂(101) with 4.9 F per nm²", "note": "2p3/2 of Cl in AlCl3, bonded to Al; its sort is unchecked against measurements", "r²SCAN": 205.14, "HSE06": 205.13, "PBEsol": 205.12}, {"member": "fluorinated monoclinic HfO₂(-111), with 18.3 F per nm²", "note": "2p3/2 of Cl in AlCl3, bonded to Al, and to Hf of the surface; its sort is unchecked against measurements", "r²SCAN": 206.62, "HSE06": 206.72, "PBEsol": 206.51}], "agreement": {"margin": 0.1, "all methods": {"on_each_member's_sign": {"agree": 3, "disagree": 0}, "on_each_pair's_order": {"agree": 3, "disagree": 0}}, "HSE06 against r²SCAN": {"on_each_member's_sign": {"agree": 3, "disagree": 0}, "on_each_pair's_order": {"agree": 3, "disagree": 0}, "mean_difference": 0.0267, "mean_absolute_difference_as_percent_of_the_mean_size": 0.0, "mean_absolute_difference_in_changes_between_members_as_percent_of_their_mean_size": 5.0}, "PBEsol against r²SCAN": {"on_each_member's_sign": {"agree": 3, "disagree": 0}, "on_each_pair's_order": {"agree": 3, "disagree": 0}, "mean_difference": -0.0433, "mean_absolute_difference_as_percent_of_the_mean_size": 0.0, "mean_absolute_difference_in_changes_between_members_as_percent_of_their_mean_size": 5.0}}}, {"quantity": "shift from free AlCl3's Cl bonded to Al, in eV", "methods_and_checks": ["Plane-wave PAW DFT in VASP 6.6.1, as the difference of total energies with and without a core hole, corrected on a surface for the hole's periodic images. Each functional takes the same structure, which r²SCAN+rVV10 in our DFT code relaxed, mostly from a learned potential's proposal. Each element's binding energies are tied to one measured line, so the functionals' agreement on their size shows little, and it's their changes between members that test them. The runs have a frozen core, and on our test molecules r²SCAN's 2p shifts of Al, Si, P and S were on average 6 to 7% larger than all-electron PySCF's, by up to 0.6 eV, and some metals' were off by as large a share or more. A small shift whose initial- and final-state parts nearly cancel can be off by a larger one. A member with unlike atoms of an element gives the sort that its note names. Unless the quantity names an element, that atom can be of another element from one member to the next, as the one that binds comes first. Outside metals each face has its own zero, its vacuum level, so a change of binding energy between faces includes that of their potentials, and spectra wouldn't show it as it stands. Members can differ in their site and coverage, and their own records have the known errors."], "members": [{"member": "fluorinated MgO(111), with 13.1 bridging F per nm²", "note": "2p3/2 of Cl in AlCl3, bonded to Al; counted from free AlCl3's Cl bonded to Al; its sort is unchecked against measurements", "r²SCAN": -2.04, "HSE06": -2.04, "PBEsol": -2.04}, {"member": "α-cristobalite SiO₂(101) with 4.9 F per nm²", "note": "2p3/2 of Cl in AlCl3, bonded to Al; counted from free AlCl3's Cl bonded to Al; its sort is unchecked against measurements", "r²SCAN": -1.29, "HSE06": -1.29, "PBEsol": -1.32}, {"member": "fluorinated monoclinic HfO₂(-111), with 18.3 F per nm²", "note": "2p3/2 of Cl in AlCl3, bonded to Al, and to Hf of the surface; counted from free AlCl3's Cl bonded to Al; its sort is unchecked against measurements", "r²SCAN": 0.19, "HSE06": 0.29, "PBEsol": 0.07}], "agreement": {"margin": 0.1, "all methods": {"on_each_member's_sign": {"agree": 2, "disagree": 0, "too_close_to_tell": 1}, "on_each_pair's_order": {"agree": 3, "disagree": 0}}, "HSE06 against r²SCAN": {"on_each_member's_sign": {"agree": 3, "disagree": 0}, "on_each_pair's_order": {"agree": 3, "disagree": 0}, "mean_difference": 0.0333, "mean_absolute_difference_as_percent_of_the_mean_size": 2.8, "mean_absolute_difference_in_changes_between_members_as_percent_of_their_mean_size": 4.5}, "PBEsol against r²SCAN": {"on_each_member's_sign": {"agree": 2, "disagree": 0, "too_close_to_tell": 1}, "on_each_pair's_order": {"agree": 3, "disagree": 0}, "mean_difference": -0.05, "mean_absolute_difference_as_percent_of_the_mean_size": 4.3, "mean_absolute_difference_in_changes_between_members_as_percent_of_their_mean_size": 5.4}}}]}